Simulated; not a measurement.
{"material": "amorphous Si₇₆B₂₄ oxynitride with 76% N", "nominal_atomic_percent": {"B": 10.16, "N": 43.83, "O": 13.84, "Si": 32.17}, "how_its_cells_were_made": "The learned potential PET-MAD-S 1.6 cooled 6 melts of about 98 atoms (starting temperature 3700 to 4200 K) at 100 to 120 K/ps, with its pressure corrected to DFT's, to 45% of their starting temperature, and then to 300 K in a few ps. VASP, in r²SCAN+rVV10 without spin, then relaxed each glass's atoms and volume at 0 K. Springs kept the hot anions from pairing. So fast a quench leaves more disorder than a real glass has, and the composition may really crystallise or unmix.", "caution": "Some of these results are doubtful; see the notes after them.", "cell": "Number 4 of 6. One cell's values scatter about the glass's.", "atoms_in_the_cell": {"B": 10, "N": 44, "O": 13, "Si": 32}, "structure": {"method": "A learned potential's quench, last relaxed in r²SCAN+rVV10 by our DFT code.", "cubic_cell_side_angstrom": 10.203, "positions_angstrom": {"B": [[2.83, 4.66, 8.53], [2.84, 1.74, 0.33], [5.24, 6.88, 6.42], [3.32, 1.05, 3.32], [7.66, 6.18, 8.49], [4.71, 8.76, 3.11], [4.43, 1.84, 5.36], [0.46, 8.3, 4.0], [3.87, 3.06, 7.26], [0.75, 3.57, 8.83]], "N": [[7.15, 9.33, 6.18], [5.32, 7.69, 7.7], [9.31, 7.98, 1.16], [3.89, 7.66, 2.78], [2.33, 0.28, 3.06], [8.64, 6.4, 7.45], [3.53, 0.78, 9.66], [7.55, 5.92, 2.14], [6.08, 3.48, 2.73], [3.58, 2.82, 1.02], [6.08, 4.37, 0.22], [8.82, 3.74, 3.7], [7.56, 6.74, 9.77], [9.71, 7.15, 3.96], [4.92, 8.74, 4.59], [10.07, 8.67, 6.72], [1.97, 4.11, 9.45], [6.6, 5.29, 7.91], [0.42, 3.01, 7.49], [6.06, 1.76, 0.27], [4.31, 1.75, 3.9], [3.45, 2.01, 6.36], [7.69, 2.86, 8.66], [8.38, 3.02, 1.41], [3.91, 6.57, 5.77], [3.33, 8.11, 9.92], [8.41, 1.2, 6.71], [0.05, 1.78, 3.09], [7.98, 9.06, 8.59], [5.77, 0.38, 7.88], [5.11, 6.87, 0.48], [1.11, 6.2, 6.51], [3.48, 5.91, 8.38], [2.81, 4.08, 7.1], [1.77, 7.83, 4.49], [1.4, 1.69, 0.29], [1.16, 0.81, 5.71], [6.51, 6.63, 5.61], [7.27, 1.05, 3.16], [4.89, 2.95, 8.28], [5.91, 1.99, 5.5], [7.39, 8.43, 3.34], [9.12, 1.07, 0.26], [0.96, 3.81, 1.85]], "O": [[0.42, 7.18, 9.07], [3.29, 5.4, 1.38], [9.92, 3.6, 9.72], [2.43, 9.38, 7.71], [8.24, 3.99, 6.28], [1.16, 5.15, 3.9], [1.68, 7.2, 1.38], [0.19, 0.37, 8.17], [5.21, 9.75, 2.33], [1.43, 3.06, 4.75], [10.18, 9.52, 3.78], [7.13, 9.32, 0.84], [1.17, 9.37, 10.13]], "Si": [[0.61, 7.77, 0.39], [3.49, 7.65, 4.47], [6.73, 0.9, 6.48], [0.49, 3.65, 3.52], [3.42, 7.07, 1.24], [8.78, 9.75, 7.2], [6.5, 5.98, 0.69], [10.19, 7.11, 7.48], [7.55, 5.48, 6.49], [2.79, 5.81, 6.79], [5.31, 3.13, 1.15], [0.01, 2.7, 0.91], [6.59, 8.23, 4.87], [1.1, 9.86, 6.91], [8.83, 2.81, 7.31], [6.28, 3.88, 8.76], [0.95, 0.63, 3.95], [7.78, 2.09, 0.0], [8.64, 2.11, 2.98], [1.68, 2.5, 6.23], [8.07, 8.33, 10.16], [5.99, 2.09, 3.75], [2.38, 4.14, 0.99], [6.85, 9.75, 2.38], [0.33, 0.59, 9.8], [5.07, 1.37, 9.08], [2.75, 9.49, 9.32], [7.7, 4.27, 2.51], [0.83, 6.39, 4.77], [6.42, 8.99, 7.78], [4.44, 7.12, 9.12], [8.56, 7.3, 2.68]]}}, "density": {"method": "The volume that VASP's r²SCAN+rVV10 gave after the learned potential's quench.", "known_error": "It was 4% from the measured density (root mean square) in 45 oxide glasses and dense films.", "g_per_cm3": 2.86}, "thermal_conductivity": {"method": "Calculated by the harmonic theory of Allen and Feldman, in r²SCAN+rVV10 without spin, by our plane-wave PAW DFT code. That relaxed the cell's atoms again at its volume, to 0.003 eV/Å, and found its force constants by perturbation theory, at 500 eV and Γ. They were interpolated to 4×4×4 wavevectors, with the long-ranged forces of the Born charges. A mode's diffusivity sums its couplings to the others by the heat flux, and we gave that sum's delta function a Gaussian's standard deviation of 2 meV, which is four spacings of the lower half of the modes. The modes have Bose–Einstein statistics, and the structure is frozen at every temperature. Anharmonicity, the long free paths of sound waves, any electrons' heat and a film's interfaces are left out.", "known_error": "It usually reads low, and it failed its check on films. For about 55 bulk oxide glasses at room temperature, it gave a median 0.8 of the measured value, and 0.65 to 1.1 for eight in ten. About a quarter of those were measured as diffusivities, which we multiplied by our own heat capacities. For 19 oxide and nitride films the median was 0.8 too, but that range was 0.5 to 1.6, and it predicted the changes between one laboratory's films no better than assuming none. In–Zn and In–Ga–Zn oxides read 0.45 to 0.75, and no oxide of Hf or Zr could be checked. Other temperatures are nearly unchecked, and the cold values can be much lower still, as Si₃N₄'s was at 100 K.", "cautions": ["Some of these results are doubtful; see the notes after them."], "at_300_k_w_per_m_k": 1.24, "along_x_y_and_z_at_300_k_w_per_m_k": [1.35, 1.22, 1.17], "by_temperature_w_per_m_k": {"100 K": 0.446, "150 K": 0.72, "200 K": 0.941, "250 K": 1.11, "300 K": 1.24, "400 K": 1.43, "500 K": 1.54, "600 K": 1.61}, "notes_on_the_results": {"cautions": ["In this cell, halving or doubling the Gaussian changes the value at 100 K by 12%."]}}, "dielectric_response": {"method": "Perturbation theory in r²SCAN+rVV10 by our DFT code, on a shifted 2×2×2 mesh, with the ions' part from the harmonic modes at Γ. One soft mode can dominate that part in a cell.", "known_error": "These weren't themselves checked against measurements. In 356 oxide cells both constants were a median 2% above those of a method in VASP, whose static constant erred by about 25% against measured oxides. That one was 1.6 to 1.8 times too high for five of nine films with much La or Zr, and only 0.4 to 0.6 of the four highest measured constants, those of Nb₂O₅, SrTa₂O₆, LaLuO₃ and a bismuth borate.", "electronic_dielectric_constant": 3.72, "static_dielectric_constant": 8.07, "mean_born_charges_e": {"B": 2.01, "N": -2.3, "O": -1.98, "Si": 3.34}}, "notes_on_the_results": {"caution": ["In this cell, as last relaxed in r²SCAN+rVV10 by our DFT code, boron has only two neighbours within 2 Å at 1 of 10 sites. The learned potential's fast quench often leaves such atoms, which a real glass needn't have. In r²SCAN+rVV10, cells with them typically have a harmonic mode at 1,800 to 2,100 cm⁻¹, which cells without them lack."]}, "run_times": ["r²SCAN+rVV10 relaxation, perturbation theory with a field and Allen–Feldman sums in our DFT code (99 atoms): 369 s on 16 vCPUs (AMD EPYC)."]}